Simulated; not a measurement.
{"formula": "LiEuH3", "space_group": "Pm-3m", "property": "shifts of the vibrations at Γ with pressure", "method": {"name": "harmonic modes at Γ, from force constants by displacements in r²SCAN, in cells with 2% less and more volume, with the shape and atoms relaxed, in the same magnetic order", "program": "The DFT code, with our own scripts for the modes and their slopes", "known_error": "In our only test on a metal, Sb, the slope was nearly twice the measured one, while in 14 insulators without moments, half of 62 measured slopes, all under 10 cm⁻¹ per GPa, were met within 0.4."}, "notes": ["A Grüneisen parameter is −d ln ν/d ln V, and a slope is that times the frequency over the bulk modulus, both at zero pressure and 0 K.", "In our tests on 20 non-magnetic metals in r²SCAN, 1.5 times the k-points along each axis changed the highest line's Grüneisen parameter by 3% or less in 18, and by 10 and 14% in the other two.", "In our tests, two codes' Grüneisen parameters differed by up to 0.15 for lines above 170 cm⁻¹, and mostly by up to 0.4 for those from 90 to 150, and none under 90 was compared.", "The k-points can move a metal's low modes far: in our tests a denser mesh raised one by half in one metal, and made a large imaginary one real in another.", "The remaining notes are on the crystal's structure and ground state.", "r²SCAN can make the volume of a compound of divalent Eu 5% too small.", "r²SCAN can choose the wrong magnetic order in a metal."], "caution": "Some of these results are doubtful; see the notes after them.", "values": {"highest_mode_slope_cm-1_per_GPa": 21.0, "highest_mode_gruneisen_parameter": 0.88, "least_gruneisen_parameter_of_modes_from_50_cm-1": 0.88, "modes": [{"frequency_cm-1": 277, "symmetry": "T1u", "allowed_in": "infrared", "gruneisen_parameter": 2.45, "slope_cm-1_per_GPa": 13.9, "kinetic_energy_and_motion": "Li 67%, H 26%"}, {"frequency_cm-1": 602, "symmetry": "T1u", "allowed_in": "infrared", "gruneisen_parameter": 1.3, "slope_cm-1_per_GPa": 16.1, "kinetic_energy_and_motion": "H 74%, Li 26%"}, {"frequency_cm-1": 646, "symmetry": "T2u", "allowed_in": "neither Raman nor infrared", "gruneisen_parameter": 1.39, "slope_cm-1_per_GPa": 18.4, "kinetic_energy_and_motion": "H 100%"}, {"frequency_cm-1": 1155, "symmetry": "T1u", "allowed_in": "infrared", "gruneisen_parameter": 0.88, "slope_cm-1_per_GPa": 21.0, "kinetic_energy_and_motion": "H 98%; stretches Li–H"}], "bulk_modulus_GPa": 49}, "structure": {"cell": {"a": 3.72}, "sites": [["Li", "1a", 0, 0, 0], ["Eu", "1b", 0.5, 0.5, 0.5], ["H", "3d", 0.5, 0, 0]], "relaxed_in": "r²SCAN", "starting_structure": "a measured one, of the deuterated compound, from the Crystallography Open Database"}, "ground_state": {"method": "r²SCAN", "program": "dft", "energy_above_hull_meV_per_atom": 0, "magnetic_order": "ferromagnetic"}, "notes_on_the_results": {"notes": ["If it's really a metal, free electrons largely hide the infrared lines.", "A separate calculation of its harmonic spectrum, by frozen waves, found no imaginary mode at its own wavevectors.", "The remaining notes are on the crystal's structure and ground state.", "Its volume ends 5% smaller than in the measured structure from which it began, which is beyond the usual error.", "r²SCAN puts europium's filled 4f states too high, which often closes a gap, and then makes its magnetic order unreliable. In that functional the crystal's electrons nearly fill whole bands, so the real one may well be a semiconductor."]}, "run_times": {"this_property": ["r²SCAN relaxation in a fixed cell, 3 runs (5 atoms, 13×13×13 k-mesh, spin-polarised, 1 step): 6 to 9 s each on 16 vCPUs (AMD EPYC), summing to 23 s.", "r²SCAN finite-difference Γ-point phonons with their ground state, 3 runs (5 atoms, 13×13×13 k-mesh, spin-polarised): 42 to 50 s each on 16 vCPUs (Intel Xeon), summing to 2.3 min.", "Together these used 43 vCPU-minutes."]}}